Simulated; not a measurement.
{"molecule": "MoCl4(OH)", "what": "The cross section and rate for the ionisation of tetrachloro(hydroxo)molybdenum by electrons, with its polarisability, in the gas", "formula": "HCl4MoO", "ligands": {"OH": "hydroxo"}, "about": "Each species is calculated as one molecule in vacuum, in its lowest form found. Molecules are chosen to fill series, and some have never been made.", "series": ["The ions of MCl4(OH), in the gas", "The ions of MoCl4X, in the gas", "The ions of MoClₙ(OH), in the gas"], "method": {"structure": "The lowest form found of the neutral, a doublet, from starts that the learned potential OrbMol-v2 proposed. It was relaxed in ωB97X-D3(BJ), in PySCF.", "cross_section": "The binary-encounter-Bethe (BEB) model of Kim and Rudd (Phys. Rev. A 50, 3954), a formula with no fitted constant, on the binding and kinetic energies of Hartree–Fock orbitals from PySCF 2.15.1. Those are in def2-TZVP. The level with the largest share (66%) of the orbital that ωB97X-D3(BJ)'s ion lacks is moved to ωB97M-V's vertical ionisation energy, as is any that lies above that, and the others keep Hartree–Fock's energies, which are often too deep. The rates depend strongly on those levels, so they're rougher than the peak. It's the total over all the ions that a collision gives, but leaves out excitation followed by autoionisation. Orbitals of like energies are listed together. Atoms beyond Ne have that basis uncontracted, and SBKJC core potentials, after Huo and Kim (Chem. Phys. Lett. 319, 576). Ionisation from those cores is left out.", "on_G₀W₀'s_levels": "The same sum, on ωB97X-D3(BJ)'s orbitals in that basis, with their binding energies from PySCF's G₀W₀ (density-fitted, by analytic continuation), and with no level moved. Each estimates a band of the photoelectron spectrum, without spin–orbit coupling, though beyond about 20 eV a real band often breaks up into satellites. Levels that DFT puts deeper than 40 eV only keep DFT's energies, and are marked so. A level's make-up is Löwdin's, in the free atoms' orbitals. Each spin has levels of its own, which only roughly stand for the ion's multiplets.", "dipole_and_polarisability": "ωB97M-V without its VV10 term, in PySCF, with all electrons in x2c-TZVPPall and diffuse functions. The polarisability is the electronic part alone, from the dipole in small static fields."}, "checks_against_measurements": ["On 1 measured peak cross section of a transition metal's compound, BEB on Hartree–Fock's levels is off by 0.30 Å² (2.0%), but that is too few to judge. BEB on G₀W₀'s levels is off by 9.7%.", "The rates, and the cross sections away from the peak, aren't checked.", "On 23 measured first photoelectron bands of transition metals' compounds (mostly closed shells), G₀W₀ is off by a mean of 0.25 eV (2.6%) and at most 0.7 eV, which passes the limit of 5% that was set beforehand. Their deeper levels aren't checked.", "On 16 measured polarisabilities (of hydrides, halides, three metallocenes and OsO4), ωB97M-V is off by a mean of 0.31 Å³ (3.6%), which passes the limit of 6% that was set beforehand, as do its trends. It had no case like this one, so this counts as unchecked."], "doubts": ["Some of these results are doubtful; see the notes after them."], "vertical_ionisation_energy_eV": {"ωB97M-V": 9.53, "PBE0-D3(BJ)": 9.21, "r²SCAN-D4": 8.82, "B2GP-PLYP-D3(BJ)": 8.84, "CCSD(T)": 9.13}, "Hartree–Fock_orbitals_[binding_eV,kinetic_eV,electrons]": [[12.0, 37.0, 1, "moved to the ionisation energy"], [12.1, 25.9, 2], [12.4, 25.5, 2], [12.6, 30.1, 1], [12.7, 24.5, 2], [12.9, 25.2, 1], [13.0, 29.7, 2], [13.6, 25.3, 2], [14.4, 24.5, 2], [14.7, 23.8, 2], [15.0, 23.1, 1], [15.0, 36.0, 2], [15.7, 24.9, 2], [16.0, 30.7, 2], [17.2, 47.8, 2], [17.5, 55.3, 2], [17.7, 42.5, 1], [21.0, 53.6, 2], [29.4, 15.9, 4], [30.4, 16.0, 4], [37.9, 75.6, 2], [54.7, 50.8, 2], [56.7, 50.4, 2], [57.6, 50.7, 2], [88.0, 33.3, 2], [561.9, 794.4, 2]], "BEB_cross_section_Å²": {"10 eV": 0.0311, "12 eV": 0.171, "15 eV": 1.55, "20 eV": 5.53, "30 eV": 11.2, "50 eV": 15.9, "70 eV": 17.0, "100 eV": 16.7, "200 eV": 13.4, "500 eV": 7.88, "1000 eV": 4.78}, "its_peak": {"eV": 76, "Å²": 17.1}, "BEB_rate_coefficient_for_Maxwellian_electrons_m³_per_s": {"kT = 2 eV": {"value": 2.4e-16, "with_the_methods'_highest_and_lowest_ionisation_energies": [2.4e-16, 2.8e-16]}, "kT = 3 eV": {"value": 2.4e-15, "with_the_methods'_highest_and_lowest_ionisation_energies": [2.4e-15, 2.6e-15]}, "kT = 5 eV": {"value": 1.9e-14, "with_the_methods'_highest_and_lowest_ionisation_energies": [1.9e-14, 1.9e-14]}, "kT = 10 eV": {"value": 1.1e-13, "with_the_methods'_highest_and_lowest_ionisation_energies": [1.1e-13, 1.1e-13]}}, "on_G₀W₀'s_levels": {"G₀W₀_levels_[binding_eV,kinetic_eV,electrons,make-up]": [[9.5, 47.7, 1, "55% Cl 3p, 43% Mo 4d"], [11.2, 26.3, 2, "98% Cl 3p"], [11.4, 26.5, 3, "97% Cl 3p"], [11.7, 25.8, 3, "96% Cl 3p"], [11.9, 31.6, 2, "84% Cl 3p"], [12.4, 27.7, 2, "90% Cl 3p"], [13.2, 26.2, 3, "85% Cl 3p"], [13.4, 38.8, 2, "60% Cl 3p, 36% O 2p"], [13.6, 24.7, 2, "79% Cl 3p"], [14.3, 25.0, 2, "83% Cl 3p"], [14.3, 32.2, 1, "52% Mo 4d, 47% Cl 3p"], [14.4, 32.0, 2, "60% Cl 3p, 32% Mo 4d"], [15.0, 44.7, 2, "40% O 2p, 32% Mo 4d"], [15.1, 52.4, 2, "56% O 2p, 25% Mo 4d"], [18.7, 55.0, 2, "66% O 2p"], [24.7, 16.1, 4, "92% Cl 3s"], [25.5, 16.1, 4, "88% Cl 3s"], [32.1, 76.2, 2, "74% O 2s"], [48.8, 50.4, 2, "98% Mo 4p", "DFT's"], [50.0, 50.3, 4, "97% Mo 4p", "DFT's"], [76.9, 33.4, 2, "97% Mo 4s", "DFT's"], [525.3, 793.8, 2, "100% O 1s", "DFT's"]], "BEB_cross_section_Å²": {"10 eV": 0.027, "12 eV": 0.39, "15 eV": 2.84, "20 eV": 7.81, "30 eV": 14.3, "50 eV": 19.4, "70 eV": 20.3, "100 eV": 19.7, "200 eV": 15.5, "500 eV": 9.01, "1000 eV": 5.44}, "its_peak": {"eV": 72, "Å²": 20.3}, "BEB_rate_coefficient_for_Maxwellian_electrons_m³_per_s": {"kT = 2 eV": 4e-16, "kT = 3 eV": 3.8e-15, "kT = 5 eV": 2.7e-14, "kT = 10 eV": 1.4e-13}, "agreement": "Its first level, at 9.52 eV, is within 1% of ωB97M-V's vertical ionisation energy without its spin–orbit shift. Its peak is 19% above that on Hartree–Fock's levels, and its rate at kT = 3 eV is 56% above theirs."}, "in_ωB97M-V": {"dipole_moment_D": 1.52, "mean_polarisability_Å³": 17.4}, "atoms_in_ωB97X-D3(BJ)_Å": "Mo 0.000 0.000 0.000; Cl 0.811 -1.834 -0.957; Cl -1.553 -1.282 1.150; Cl 0.984 0.544 1.916; Cl 1.411 1.329 -1.188; O -1.412 0.931 -0.682; H -2.305 0.668 -0.424", "notes_on_the_results": {"doubts": ["ωB97M-V is 0.40 eV from CCSD(T) for the vertical ionisation energy, so the main value is unsure.", "CCSD(T) is unsure, since its triples move it by 0.70 eV for the vertical ionisation energy."]}, "run_times": ["ωB97X-D3(BJ) relaxations of a neutral species, with its vibrations, and its single points in four functionals and with spin–orbit coupling, and its ions at that structure, its Hartree–Fock orbitals and its dipole in small fields, in PySCF (7 atoms): 1,564 s on 8 vCPUs (Intel Xeon).", "ωB97X-D3(BJ) single points of a neutral and its cation, with the neutral's Hartree–Fock orbitals and G0W0 levels, in PySCF (7 atoms): 246 s on 4 vCPUs (AMD EPYC)."]}